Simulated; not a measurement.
{"formula": "Ta6VOs", "space_group": "I4/mmm", "property": "electric field gradients and quadrupole couplings", "method": {"name": "r²SCAN", "program": "dft", "known_error": "These runs use the DFT code's usual PAW data, as the ground state did."}, "notes": ["The gradients are for atoms at rest. Vzz is the tensor's principal value of largest size. A coupling is the size of eQVzz/h, for the isotope's tabulated quadrupole moment Q (Stone, IAEA, INDC(NDS)-0833, 2021). A site's number counts its element's sites in the structure's order.", "Spin–orbit coupling is left out, which can move the gradients at and beside Ta and Os. In our tests it moved some heavy elements' by next to nothing, and Bi's in Bi₂Se₃ by over half.", "We haven't compared a gradient at Os with measurement, so the known error doesn't cover it.", "The gradients are those of the magnetic state, whose order, uneven filling of the orbitals or slight distortion can give a site a gradient or an asymmetry that the structure's symmetry forbids. Where it makes a site's atoms differ, the largest is given. An NQR line leaves out the hyperfine field of that order, which would split it.", "The remaining notes are on the crystal's structure and ground state.", "r²SCAN can give a metal moments that are too large, or that the real one lacks, and can choose the wrong order."], "caution": "Some of these results are doubtful; see the notes after them.", "structure": {"cell": {"a": 4.552, "c": 13.05}, "sites": [["Ta", "4e", 0, 0, 0.2469], ["Ta", "8g", 0, 0.5, 0.1192], ["V", "2a", 0, 0, 0], ["Os", "2b", 0, 0, 0.5]], "relaxed_in": "r²SCAN", "starting_structure": "a calculated one from the Alexandria database"}, "values": {"sites": {"Ta1": {"Vzz_1e21_V_per_m2": 9.81, "asymmetry": 0.0, "isotope": "181Ta", "quadrupole_coupling_size_MHz": 752, "highest_NQR_line_MHz": 161}, "Ta2": {"Vzz_1e21_V_per_m2": -6.63, "asymmetry": 0.72, "isotope": "181Ta", "quadrupole_coupling_size_MHz": 508, "highest_NQR_line_MHz": 103}, "V": {"Vzz_1e21_V_per_m2": -2.18, "asymmetry": 0.0, "isotope": "51V", "quadrupole_coupling_size_MHz": 2.75, "highest_NQR_line_MHz": 0.588}, "Os": {"Vzz_1e21_V_per_m2": -1.86, "asymmetry": 0.0, "Vzz_axis": "along c", "isotope": "189Os", "quadrupole_coupling_size_MHz": 38.7, "highest_NQR_line_MHz": 19.3}}}, "ground_state": {"method": "r²SCAN", "program": "dft", "energy_above_hull_meV_per_atom": 19, "magnetic_order": "ferromagnetic", "kind_of_order_is_decided_in_this_method": false}, "notes_on_the_results": {"notes": ["At Os, a coarser mesh of k-points changes the gradient by 5%.", "By Löwdin's projections in the DFT code, Os's d orbitals hold 6.94 electrons, and dxy + dx²−y² − (dxz + dyz)/2 − dz² is −0.01, with z along the axis of Vzz. These counts move charge from anions to cations, so they compare only between sites with like neighbours, and to about 0.03 electron. A positive imbalance makes Vzz more positive, but uneven p orbitals, which aren't counted, often outweigh it.", "At Ta1, Ta2 and V, a coarser mesh of k-points may change the gradient by up to a quarter, or by 0.04 × 10²¹ V/m² where it is small.", "The remaining notes are on the crystal's structure and ground state.", "The magnetic order is undecided, since the lowest states are too close to rank with confidence."]}, "run_times": {"this_property": ["r²SCAN single point with electric field gradients (8 atoms, 3,087 k-points, spin-polarised): 76 s on 16 vCPUs (Intel Xeon).", "r²SCAN single point with electric field gradients on a coarser k-mesh as a check (8 atoms, 1,600 k-points, spin-polarised): 4.2 min on 4 vCPUs (Intel Xeon).", "r²SCAN single point (8 atoms, 1,024 k-points, spin-polarised): 38 s on 16 vCPUs (Intel Xeon).", "Together these used 47 vCPU-minutes."]}}